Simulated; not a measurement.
{"property": "capture of carriers at a defect's level", "host": "zinc-blende GaSb", "formula": "GaSb", "space_group": "F-43m", "defect": "Cu on a site of Ga", "symbol": "Cu_Ga", "level": "(-1/-2)", "series": ["Capture at the levels of Cu_Ga in zinc-blende GaSb", "Capture at the (-1/-2) level of Cu_Ga in zinc-blende GaSb, alone and with a neighbouring defect", "Capture at the (-1/-2) level of defects on a site of Ga in zinc-blende GaSb", "Capture at the (-1/-2) level of Cu on a cation's site, in several hosts"], "method": "Every value is calculated by DFT, and not measured, in our plane-wave PAW DFT code. Each is under its method's name: the screened hybrid HSE06; DD-r²SCAN, which is r²SCAN with a share of 1/ε∞ = 0.072 of unscreened exact exchange; the middle-range hybrid HISS; or plain r²SCAN, whose gap is too narrow. The cell has 216 sites, on r²SCAN's lattice, with one mean-value k-point and smooth cutoffs centred on 360 eV (HSE06 and HISS) and 450 eV (DD-r²SCAN and r²SCAN). The defect's runs and the band edges take large frozen cores for Sb. Each charge's start came from a search of many sites, shapes and spins in r²SCAN and HSE06. HSE06 relaxed those starts. To find two states that a downhill path joins, one charge's structure is then given the other charge and relaxed. Each method relaxed both states at those spins, and followed each along the line through the minima, with closed shells kept unpolarised. Lower electronic states were searched for at both minima's structures, and not at the other points. The points take a looser SCF tolerance than the default, which moved a test's energy by under 0.2 meV. Where the carrier leaves its orbital on the defect, the difference of the two curves is extended as a straight line. Levels have Kumagai and Oba's correction (Phys. Rev. B 89, 195205), and count from that method's own band edges. The ions beyond the cell are added, as a second vibration that a point charge displaces, to the relaxation energies, Huang–Rhys factors, light, barriers and cross-sections. Cross-sections follow Alkauskas, Yan and Van de Walle (Phys. Rev. B 90, 075202), on each method's anharmonic curves. All take HSE06's electron–phonon coupling with the bands within 26 meV of the edge, uncorrected for the cell's charge, and a point charge's Sommerfeld factor at HSE06's harmonic mean mass. That analysis is by our own code. There is no spin–orbit coupling, dispersion term, vibrational entropy or narrowing of the gap by vibrations.", "lab_check": {"result": "This kind missed most of the marks that were set before it was compared with measurements. Only its levels passed. The figures are HSE06's, mostly for Si, Ge and GaN, and no gate oxide or silicon nitride was checked.", "levels": "Passed in HSE06 and DD-r²SCAN, and missed in the other two. 55 of 57 were found, and missed by 0.13 eV on average (10% of the gap), and by up to 0.67. DD-r²SCAN's missed by 0.13, HISS's by 0.18 and r²SCAN's by 0.28. Differences within a host missed by 0.14 eV, which is 90% of their mean size, though those over 0.2 eV had the right sign in 93% of pairs. The only three in oxides (Ga₂O₃ and ZnO) were all about 0.4 eV too shallow (34 to 71% of their depth). HSE06's gaps of GaN and AlN are 8% too narrow, and the other hybrids' 5 to 16% too wide. Oxides' gaps may be further off.", "relaxation_energies": "Missed. 20 were too large by 0.17 eV on average (53% of the measured mean), as an offset and not a factor, and the other hybrids' were larger still. In GaN about 0.07 eV of that comes from how the measured ones are defined. Changes within a host were good to 28%, and those over 0.1 eV had the right sign in 96% of pairs. Ten phonon energies were 37% too low, largely as they leave out the ions beyond the cell.", "light": "Missed. All 16 energies were too low, by 0.45 eV on average (17%; DD-r²SCAN's missed by 12% and HISS's by 11%) and by up to 1.3 in ZnO, though changes over 0.2 eV within a host all had the right sign. Ten widths in GaN were within 11% on average, but their order was unreliable.", "cross_sections": "Missed badly. 30 of 44 got a value. The 16 that release under three times their relaxation energy were off by a median factor of 10, and by up to 10⁵. The other 14 were off by a median factor of about 6,000, and by up to 10¹⁰ or more, nearly all too low, as were all 7 at attractive centres.", "barriers": "Missed. The cross-sections' own had a value for only 11, which missed by 0.02 eV on average, or as much as their size. Of the 16 classical barriers on the curves, 8 were under 0.1 eV, and the rest were 0.12 to 2.3 eV. So a high barrier or a small cross-section here doesn't show that the real capture is slow."}, "known_error": "A random sample, of 69 levels of 25 defects, was repeated in HSE06 in a cell about twice as large, at one k-point. In gaps over 2 eV the levels moved by 0.3% of the gap on average, the relaxation energies by 1.5% of their mean and the barriers by 5% of theirs. In narrower gaps those were 1.3%, 7% and 27%, the last mostly in a few cases. Cross-sections typically moved under twofold, but at worst by over 10⁵ (in Ge). By the later, fuller set of those repeats, about one in nine distances between the minima, and one in seven Huang–Rhys factors, moved by 10% or more. Searching 26 crossings in all coordinates changed their barriers by about 20% of their mean, and lowered 5 by over 0.1 eV. In a small cell, VASP's HSE06 repeated 172 sums of the two relaxation energies to 0.3% of their mean in the wider gaps, and to 0.5% in the narrower. In one more it ended in another electronic state, and was 55% higher. A barrier that rests on an extended curve is rough. Searching 47 defects again, with three times the random moves, found a state that was over 0.1 eV lower at 5 of their 154 stable charges (3%), all in oxides.", "definitions": "Q is the mass-weighted distance along the straight line from the higher charge's minimum (x = 0) to the lower's (x = 1). A charge's relaxation energy is its energy at the other's structure above its own minimum. Its phonon energy is from the cell's curvature along Q about that minimum, and its Huang–Rhys factor counts the phonons in its relaxation. A barrier on the curves is the least classical energy at which the two states meet, with the carrier at its band's edge. Tunnelling or a crossing off the line can make a real activation energy far lower, and a repulsive centre's field adds to it. Marcus's is (released − λ)²/4λ, for the mean relaxation energy λ, where the two are within twofold. A capture is inverted if it releases more than the final charge's relaxation energy. Light's energies are vertical ones, between the level and that band's edge. They're given where they lie in the gap and both charges keep the carrier on the defect, and don't show that it glows. A width is at half height, for a Gaussian. It takes one vibration along the line for all those in the cell, and so is narrower than they would give wherever soft and stiff ones both take part. A cross-section is for direct capture by many phonons alone, into one final structure, and is the coefficient over √(3kT/m), with the density-of-states mass. It leaves out capture through excited or hydrogen-like states, other vibrations, Auger capture and light, so a real one can be far larger. The carrier is taken to be in its band, though many oxides trap holes by themselves. A host's atom between the sites, with an empty site beside it, has sometimes just swung aside by about 1 Å, with its bonds whole. A small v is a vacancy.", "notes_with_values_in_HSE06_unless_they_name_another_method": ["Some of these results are doubtful; see the notes after them."], "band_gap_eV": {"HSE06": 0.77, "DD-r²SCAN": 0.71, "HISS": 1.08, "r²SCAN": 0.42}, "level_above_valence_band_eV": {"HSE06": 0.23, "DD-r²SCAN": 0.28, "HISS": 0.26}, "distance_between_the_minima_u½Å": {"HSE06": 1.42, "DD-r²SCAN": 1.31, "HISS": 1.66}, "longest_move_of_an_atom_Å": {"HSE06": 0.04, "DD-r²SCAN": 0.04, "HISS": 0.05}, "part_of_each_relaxation_energy_from_ions_beyond_the_cell_eV": 0.01, "states": [{"charge": -1, "net_spin_μB": 1, "structure_in_HSE06": "One Cu lies on a 4-fold site of Ga, with 4 Sb at 2.53 to 2.56 Å.", "relaxation_energy_eV": {"HSE06": 0.03, "DD-r²SCAN": 0.03, "HISS": 0.04}, "phonon_energy_meV": {"HSE06": 10, "DD-r²SCAN": 11, "HISS": 11}, "Huang_Rhys_factor": {"HSE06": 2.7, "DD-r²SCAN": 2.4, "HISS": 3.6}}, {"charge": -2, "net_spin_μB": 0, "structure_in_HSE06": "One Cu lies on a 4-fold site of Ga, with 4 Sb at 2.53 Å.", "relaxation_energy_eV": {"HSE06": 0.04, "DD-r²SCAN": 0.03, "HISS": 0.05}, "phonon_energy_meV": {"HSE06": 12, "DD-r²SCAN": 12, "HISS": 12}, "Huang_Rhys_factor": {"HSE06": 3.0, "DD-r²SCAN": 2.5, "HISS": 4.2}}], "electron_capture": {"reaction": "Cu_Ga(-1) + e⁻ → Cu_Ga(-2)", "centre": "repulsive", "energy_released_eV": {"HSE06": 0.53, "DD-r²SCAN": 0.43, "HISS": 0.82}, "barrier_rests_on_an_extended_curve_in": "HISS", "barrier_on_the_curves_eV": {"HSE06": 0.85, "DD-r²SCAN": 0.67, "HISS": 1.5}, "Marcus's_barrier_eV": {"HSE06": 1.76, "DD-r²SCAN": 1.27, "HISS": "over 2.5"}, "emitted_light_eV": {"HSE06": 0.49, "DD-r²SCAN": 0.4, "HISS": 0.76}, "its_width_at_0_K_eV": {"HSE06": 0.06, "DD-r²SCAN": 0.05, "HISS": 0.07}, "absorbed_light_that_frees_the_carrier_eV": {"HSE06": 0.56, "DD-r²SCAN": 0.46, "HISS": 0.86}, "doubts_on_the_cross_section": "In HSE06 the capture releases over three times its relaxation energy, where one vibration gives far too little, and other routes usually take over.", "direct_multiphonon_cross_section_at_300_K_cm²": {"HSE06": "under 1e-24", "DD-r²SCAN": "under 1e-24", "HISS": "under 1e-24"}, "in_HSE06": {"coupling_eV_per_u½Å": 0.001, "coupling_taken_at": "Cu_Ga(-1)", "Sommerfeld_factor_at_300_K": 0.37}}, "hole_capture": {"reaction": "Cu_Ga(-2) + h⁺ → Cu_Ga(-1)", "centre": "attractive", "energy_released_eV": {"HSE06": 0.23, "DD-r²SCAN": 0.28, "HISS": 0.26}, "barrier_rests_on_an_extended_curve_in": "HSE06, DD-r²SCAN and HISS", "barrier_on_the_curves_eV": {"HSE06": 0.39, "DD-r²SCAN": 0.63, "HISS": 0.37}, "Marcus's_barrier_eV": {"HSE06": 0.28, "DD-r²SCAN": 0.47, "HISS": 0.23}, "emitted_light_eV": {"HSE06": 0.2, "DD-r²SCAN": 0.25, "HISS": 0.22}, "its_width_at_0_K_eV": {"HSE06": 0.05, "DD-r²SCAN": 0.05, "HISS": 0.05}, "absorbed_light_that_frees_the_carrier_eV": {"HSE06": 0.27, "DD-r²SCAN": 0.31, "HISS": 0.31}, "no_cross_section": "No usable electron–phonon coupling was obtained."}, "agreement_between_methods": {"the_level_lies": {"in the gap's lower half": "HSE06, DD-r²SCAN and HISS"}, "the_lower_barrier_on_the_curves_is": {"the hole's": "HSE06 and HISS", "neither, within 0.05 eV or both too high": "DD-r²SCAN"}, "the_electron's_capture_is": {"inverted": "HSE06, DD-r²SCAN and HISS"}, "the_hole's_capture_is": {"inverted": "HSE06, DD-r²SCAN and HISS"}, "range_of_λ_among_the_hybrids_as_percent_of_its_mean": 44}, "atoms_in_HSE06": {"orbital_that_takes_the_carrier": "By Löwdin's projections at x = 0.5 and one k-point, which can make like atoms differ, it has 12% on Sb4 (mostly p), and 31% on the half of the atoms that is furthest from the defect.", "bonds_and_near_distances_that_change_most_Å_from_-1_to_-2": ["Sb4–Cu1 2.561 → 2.530", "Sb3–Ga1 2.653 → 2.626", "Sb2–Ga2 2.650 → 2.626", "Ga3–Sb4 2.644 → 2.626", "Ga3–Sb5 2.676 → 2.659", "Ga4–Sb6 2.674 → 2.659"], "columns": "atom | place at x = 0, in Å from the defect's middle | move to x = 1, in Å | moments at x = 0 and 1, in μB | Bader charges likewise", "nearest_atoms": ["Cu1 | 0.00 0.00 0.00 | 0.01 0.01 0.01 | 0.08 0.00 | -0.02 -0.03", "Sb1 | -1.45 1.48 -1.45 | 0.00 -0.01 0.00 | 0.02 0.00 | -0.34 -0.32", "Sb2 | -1.45 -1.43 1.50 | -0.01 -0.01 -0.03 | 0.04 0.00 | -0.33 -0.33", "Sb3 | 1.51 -1.43 -1.45 | -0.04 -0.02 -0.01 | 0.05 0.00 | -0.33 -0.33", "Sb4 | 1.49 1.47 1.48 | -0.02 0.01 -0.01 | 0.12 0.00 | -0.30 -0.33", "Ga1 | 0.06 -3.00 -3.02 | 0.01 -0.02 -0.01 | 0.02 0.00 | 0.43 0.43", "Ga2 | -3.02 -3.01 0.06 | 0.00 -0.01 0.01 | 0.02 0.00 | 0.43 0.43", "Ga3 | 0.03 3.03 3.03 | 0.04 0.02 0.01 | 0.01 0.00 | 0.43 0.43", "Ga4 | 3.04 3.04 0.03 | 0.01 0.01 0.04 | 0.01 0.00 | 0.43 0.43", "Sb5 | 1.53 4.60 4.59 | 0.00 0.02 0.01 | 0.03 0.00 | -0.44 -0.46", "Sb6 | 4.60 4.60 1.53 | 0.01 0.01 0.00 | 0.03 0.00 | -0.44 -0.46"]}, "curves_in_HSE06": {"columns": "x | Q in u½Å | the cell's energy in eV above its own minimum, of Cu_Ga(-1) | of Cu_Ga(-2). Brackets mark a point that the curve leaves out, as one charge's electrons are changing their state there or before it, and a dash one that wasn't obtained.", "points": ["-9.84 | -14.02 | 2.587 | (3.457)", "-7.20 | -10.26 | 1.395 | 2.042", "-4.76 | -6.77 | 0.605 | 1.031", "-2.34 | -3.33 | 0.144 | 0.355", "0.00 | 0.00 | 0.000 | 0.032", "0.25 | 0.36 | 0.002 | 0.018", "0.50 | 0.71 | 0.006 | 0.008", "0.75 | 1.07 | 0.014 | 0.002", "1.00 | 1.42 | 0.025 | 0.000", "3.07 | 4.38 | (0.184) | 0.142", "5.26 | 7.49 | – | 0.604", "7.46 | 10.62 | – | 1.402", "9.77 | 13.91 | – | 2.601"]}, "host_crystal": {"primitive_cell_Å": ["3.0663 -3.0663 0.0000", "-3.0662 0.0000 -3.0659", "3.0663 3.0663 0.0000"], "supercell_matrix": [[3, 6, 3], [3, 0, 3], [3, 0, -3]], "nearest_image_Å": 18.4, "means_over_directions_in_HSE06": {"optical_permittivity": 13.98, "static_permittivity": 15.2, "mean_longitudinal_optical_phonon_meV": 29}, "masses_of_one_band_and_valley_in_HSE06": {"electron": {"density_of_states": 0.035, "harmonic_mean": 0.035}, "hole": {"density_of_states": 0.45, "harmonic_mean": 0.082}}}, "notes_on_the_results": {"notes_with_values_in_HSE06_unless_they_name_another_method": ["In HSE06 and DD-r²SCAN the carrier's orbital reaches across much of the cell, so its values may depend on the cell's size.", "In HISS part of the carrier's orbital lies far from the defect's middle, so its values may depend on the cell's size.", "In r²SCAN a carrier spread over the cell on relaxing, so there are no values.", "In this host bonds that should be equal can come out slightly unequal. "]}, "run_times": ["HSE06 relaxation and search for lower electronic states in our DFT code, 3 runs (216 atoms): 40 to 52 s each on one H100.", "HSE06 in our DFT code: both charges' relaxations, the points of both curves, and the searches for lower electronic states (216 atoms): 391 s on one H100.", "HSE06 relaxation of the perfect supercell, and band edges in the primitive cell, in our DFT code (216 atoms): 16 s on one H100.", "HSE06 electron–phonon couplings with the band edges in our DFT code (216 atoms): 250 s on one H100.", "DD-r²SCAN in our DFT code: both charges' relaxations, the points of both curves, and the searches for lower electronic states (216 atoms): 567 s on one H100.", "DD-r²SCAN relaxation of the perfect supercell, and band edges in the primitive cell, in our DFT code (216 atoms): 19 s on one H100.", "HISS in our DFT code: both charges' relaxations, the points of both curves, and the searches for lower electronic states (216 atoms): 469 s on one H100.", "HISS relaxation of the perfect supercell, and band edges in the primitive cell, in our DFT code (216 atoms): 26 s on one H100.", "r²SCAN in our DFT code: both charges' relaxations, the points of both curves, and the searches for lower electronic states (216 atoms): 3,315 s on 32 vCPUs (AMD EPYC 9755).", "r²SCAN relaxation of the perfect supercell, and band edges in the primitive cell, in our DFT code (216 atoms): 101 s on 32 vCPUs (AMD EPYC 9755)."]}